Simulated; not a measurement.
{"step": "AlH(Cp)* → Al(Cp)* + H*", "abbreviations": {"Cp": "cyclopentadienyl, C5H5"}, "face": "η₂-CuAl(001)", "about": "Part of a network of reactions for the thermal atomic layer deposition of CuAl on itself. The slab was cut from the crystal at rev-vdW-DF2's lattice (a = 12.064, b = 4.085, c = 6.914 Å), and is 11.3 Å thick, with its lowest 70% of atoms held and Al and Cu outermost. That cell is monoclinic, with β = 124.9°. In rev-vdW-DF2 it had the lowest surface energy of 43 endings of 6 low-index faces that aren't polar, each in its smallest cell, at chemical potentials midway between those of the film's equilibria with its two neighbouring solids. In rev-vdW-DF2's tests of this slab with Cl, CO and an adatom, a finer k-mesh than the energies' moved an energy of adsorption by up to 0.02 eV (1.6%), a wider cell (where the site was the same) by 0.01 eV (1.1%), and more held layers by 0.05 eV (3.6%), where the percentages are of those energies' mean size. The film is taken to be this form of the crystal, though it may grow in another, or be amorphous.", "method": "Plane-wave PAW DFT in our DFT code. rev-vdW-DF2 made the structures and vibrations, from starts that learned potentials proposed, and r²SCAN+rVV10, optB88-vdW and RPBE are single points on those structures. optB88-vdW is close kin to rev-vdW-DF2, so their agreement shows little, and RPBE has no dispersion, so it binds large fragments too weakly. A star marks what is adsorbed. Each fragment is alone in its cell on a clean face, where a film that grows is crowded and rough. Energies are electronic, with no zero-point energy unless they say so. The slab is Al60Cu55, with its lowest 80 atoms held, in a cell of 1.23 nm² by 30 Å, with a dipole correction. Its k-mesh is 2×2 shifted for structures and 3×3 shifted for energies, which are extrapolated from a Gaussian smearing of 0.2 eV. Each energy had a search for lower electronic states. rev-vdW-DF2's also tested for a magnet, and the other methods have spin only where it found one. Wavenumbers are with the slab held still, so by the reduced mass the stretch of a bond to one of its atoms is too low, by up to about half where that atom is much the lighter. Reactants and products are each at their lowest found, and apart, from runs that aren't among those timed here. Atoms count as bonded within 1.22 times the sum of their covalent radii plus 0.1 Å, and hollows of different stacking aren't told apart.", "search": "The learned potential PET-MAD began 18 scans and 40 guesses with the bonds half made, and refined the lowest, which it also tried at 24 other places. Another learned potential climbed from 32 copies of the lowest tops. DFT tried 4 of the lowest paths, and a lower one may exist. Moves between sites and conformers are taken to be faster than the step. One calculator jumped between all these structures, which is the likely cause of any warning on its trajectory's energy.", "known_errors": ["Against 15 barriers of small molecules on Ru, Rh, Ir and NiAl, derived from measurements (three are those of functionals that match molecular beams, one of them RPBE), the mean absolute error was 0.41 eV (46% of the mean size) in rev-vdW-DF2, 0.50 (55%) in r²SCAN+rVV10, 0.35 (39%) in optB88-vdW and 0.16 (18%) in RPBE. On average rev-vdW-DF2 put the 7 from the gas 0.56 eV (77%) too low, the 5 splittings on the surface 0.29 eV (31%) too low and the 3 recombinations 0.28 eV (22%) too high. In rev-vdW-DF2, 29 differences between them of over 0.2 eV (0.87 on average) were 58% off, and 86% had the right sign. So rev-vdW-DF2 missed our pass mark (0.2 eV and 25%, with differences under 50% off and 85% right in sign). RPBE met it. Trends between faces are barely tested. No measured case had a halogen, a precursor or a large ligand, or was on Mo or a silicide.", "In all 26 whole reactions that were checked against tabulated enthalpies (of metal halides, carbonyls and RuO₄), all four methods put the way from the gaseous precursor to the film too far uphill, by a mean 1.6 to 1.9 eV a molecule (47% to 57% of the mean size). Their spread doesn't show this error, and how it's shared among the steps is unknown.", "A random 162 steps were searched again on PET-MAD alone, about three times as hard and from another seed. In rev-vdW-DF2 its top was over 0.1 eV lower (about 14% of a typical barrier) in 24, and that much higher in 11. Only 10 of the lower ones were converged saddles that lead to the products, and those were at most 0.5 eV lower.", "As a test of the program alone, VASP made r²SCAN+rVV10 single points on the same structures for 1099 steps of smaller fragments without spin. Its barriers differed from our DFT code's by a mean 0.004 eV (0.6% of their mean size), and by at most 0.03."], "outcome": "The top is a saddle that was converged on DFT's forces, with a negative curvature along its mode. DFT relaxations from its two sides gave the structures before and after it. Those could stop at 0.05 eV/Å, so either may be a shelf and no true minimum.", "top_above_the_reactants_eV": {"rev-vdW-DF2": 0.41, "r²SCAN+rVV10": 0.43, "optB88-vdW": 0.44, "RPBE": 0.21, "range": "0.23 eV, 62% of their mean size (0.03 eV without RPBE)"}, "reaction_energy_eV": {"rev-vdW-DF2": 0.35, "r²SCAN+rVV10": 0.52, "optB88-vdW": 0.33, "RPBE": 0.1, "range": "0.42 eV, 129% of their mean size (0.19 eV without RPBE)", "signs": "agree"}, "rates": {"about": "By transition-state theory, at kT/h over the highest in free energy of the top and the two sides, with no tunnelling, diffusion or count of equivalent paths. Where two fragments meet, a constant is per site, and is to be multiplied by both coverages. The adsorbate's atoms vibrate harmonically on a rigid slab, with imaginary modes and those under 50 cm⁻¹ raised to that, which understates the entropy of what is loosely bound.", "°C": [200, 300, 400], "forward": {"rev-vdW-DF2_zero_point_change_to_the_top_eV": -0.01, "rev-vdW-DF2_prefactor_over_the_top_at_300_°C_per_s": "7.3e+12", "log10_rate_constant_per_s": {"rev-vdW-DF2": [8.5, 9.3, 9.8], "r²SCAN+rVV10": [8.2, 9.2, 9.7], "optB88-vdW": [8.1, 9.0, 9.6], "RPBE": [10.6, 11.1, 11.3], "range": [2.5, 2.1, 1.7], "range_without_RPBE": [0.4, 0.3, 0.2]}}, "backward": {"rev-vdW-DF2_zero_point_change_to_the_top_eV": 0.01, "rev-vdW-DF2_prefactor_over_the_top_at_300_°C_per_s": "1.7e+12", "log10_rate_constant_per_s": {"rev-vdW-DF2": [11.5, 11.6, 11.7], "r²SCAN+rVV10": [13.0, 13.0, 12.9], "optB88-vdW": [11.0, 11.2, 11.3], "RPBE": [10.9, 11.2, 11.3], "range": [2.1, 1.8, 1.6], "range_without_RPBE": [2.0, 1.8, 1.6]}}}, "in_rev-vdW-DF2": {"apart": {"AlH(Cp)*": "Al to 3 Al and 2 Cu; H to 1 Al", "Al(Cp)*": "Al to 3 Al and 1 Cu", "H*": "H to 1 Al"}, "along_the_path": {"before": {"eV_against_the_top_on_the_structures_mesh": -0.18, "parting_Al1–H12_Å": 1.84, "bonded": "Al to 2 Al and 1 Cu; H to 1 Al"}, "top": {"eV_against_the_top_on_the_structures_mesh": 0.0, "parting_Al1–H12_Å": 2.81, "bonded": "Al to 1 Al and 1 Cu; H to 1 Al"}, "after": {"eV_against_the_top_on_the_structures_mesh": -0.01, "parting_Al1–H12_Å": 3.41, "bonded": "Al to 1 Cu; H to 1 Al"}}, "at_the_top": {"bonds_to_the_slab_Å": {"Al1–Cu(s)": [2.34], "Al1–Al(s)": [3.07], "H12–Al(s)": [1.63]}, "own_bonds_Å": {"Al1–C2": 2.23, "Al1–C4": 2.23, "C2–C4": 1.43, "Al1–C6": 2.28, "C4–C6": 1.43, "Al1–C8": 2.31, "C6–C8": 1.42, "Al1–C10": 2.28, "C2–C10": 1.43, "C8–C10": 1.42}, "bader_charge_e": -0.12, "bader_charges_e": {"Al1": 1.37, "C2": -0.23, "C4": -0.24, "C6": -0.21, "C8": -0.19, "C10": -0.21}, "work_function_eV": {"clean": 4.09, "with_it": 3.55}, "d_band_centre_of_the_bonded_atoms_when_clean_eV": -3.45, "largest_move_of_a_slab_atom_Å": 0.36, "wavenumbers_cm-1": "47i 21 37 44 72 117 230 251 421 444 482 579 583 789 792 815 838 839 879 883 1003 1004 1053 1055 1116 1245 1340 1344 1418 1418 1649 3131 3138 3149 3151 3161", "structure_Å": "Al1 0.00 0.00 2.24; C2 -1.33 -0.41 3.98; H3 -2.29 -0.89 3.81; C4 -0.08 -1.07 4.19; H5 0.06 -2.15 4.22; C6 0.93 -0.08 4.32; H7 1.99 -0.26 4.45; C8 0.31 1.20 4.18; H9 0.82 2.16 4.19; C10 -1.08 1.00 3.98; H11 -1.82 1.77 3.80; H12 -1.22 -2.48 1.75; Al(s) -1.84 0.50 -0.17; Cu(s) 0.63 0.65 0.08; Al(s) -1.62 -3.14 0.31"}}, "notes": ["In r²SCAN+rVV10 the top lies below the reactants or the products, so the barrier is only the rise to the higher of those."], "run_times": ["a search for a fragment's poses with the learned potential PET-MAD (127 atoms): 920 s on 16 vCPUs (Intel Xeon).", "a search for a step's saddles with the learned potential PET-MAD (127 atoms): 1,597 s on 16 vCPUs (Intel Xeon).", "rev-vdW-DF2 search for a saddle and its ends in our DFT code, with the learned potential PET-MAD choosing the steps, 2 runs (127 atoms): 185 to 1,127 s each on 16 vCPUs (AMD EPYC).", "rev-vdW-DF2 relaxation of a slab in our DFT code (115 atoms): 109 s on 16 vCPUs (Intel Xeon).", "rev-vdW-DF2 single point on a slab in our DFT code, with a search for lower electronic states, 3 runs (115 to 127 atoms): 36 to 558 s each on 16 vCPUs (AMD EPYC, Intel Xeon).", "r²SCAN+rVV10 single point on a slab in our DFT code, with a search for lower electronic states, 2 runs (115 to 127 atoms): 228 to 272 s each on 16 vCPUs (AMD EPYC).", "optB88-vdW single point on a slab in our DFT code, with a search for lower electronic states, 2 runs (115 to 127 atoms): 135 to 138 s each on 16 vCPUs (Intel Xeon).", "RPBE single point on a slab in our DFT code, with a search for lower electronic states, 2 runs (115 to 127 atoms): 72 to 85 s each on 16 vCPUs (AMD EPYC).", "searches for saddles and their ends with a learned potential, and not DFT (127 atoms): 34 s on one shared H100.", "rev-vdW-DF2 force constants of an adsorbate by finite differences in our DFT code, 2 runs (127 atoms): 689 to 1,289 s each on 16 vCPUs (AMD EPYC, Intel Xeon)."]}